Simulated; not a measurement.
{"formula": "Cs2InI5", "space_group": "I4mm", "property": "electric field gradients and quadrupole couplings", "method": {"name": "r²SCAN+rVV10", "program": "dft", "known_error": "In our tests on 74 crystals, 83 quadrupole couplings of various elements lay typically 10% from the measured ones, and within 25% four times in five, though small ones can be far off."}, "notes": ["The gradients are for atoms at rest. Vzz is the tensor's principal value of largest size. A coupling is the size of eQVzz/h, for the isotope's tabulated quadrupole moment Q (Stone, IAEA, INDC(NDS)-0833, 2021). A site's number counts its element's sites in the structure's order.", "Spin–orbit coupling is left out, which can move the gradients at and beside In and I. In our tests it moved some heavy elements' by next to nothing, and Bi's in Bi₂Se₃ by over half.", "The remaining notes are on the crystal's structure and ground state.", "The gap of a halide in r²SCAN+rVV10 is typically 25 to 35% too narrow, by our tests.", "With spin–orbit coupling a gap in r²SCAN+rVV10 is usually too narrow, so it needn't be nearer the real one than the gap without."], "values": {"sites": {"Cs": {"Vzz_1e21_V_per_m2": 1.87, "asymmetry": 0.76, "isotope": "133Cs", "quadrupole_coupling_size_MHz": 0.155, "highest_NQR_line_MHz": 0.031}, "In": {"Vzz_1e21_V_per_m2": 3.85, "asymmetry": 0.0, "isotope": "115In", "quadrupole_coupling_size_MHz": 71.9, "highest_NQR_line_MHz": 12.0}, "I1": {"Vzz_1e21_V_per_m2": 46.8, "asymmetry": 0.0, "Vzz_axis": "along c (towards a neighbouring In)", "isotope": "127I", "quadrupole_coupling_size_MHz": 779, "highest_NQR_line_MHz": 234}, "I2": {"Vzz_1e21_V_per_m2": 38.7, "asymmetry": 0.2, "Vzz_axis": "towards a neighbouring In", "isotope": "127I", "quadrupole_coupling_size_MHz": 644, "highest_NQR_line_MHz": 192}}}, "structure": {"cell": {"a": 8.573, "c": 10.824}, "sites": [["Cs", "4b", 0, 0.5, 0], ["In", "2a", 0, 0, 0.203], ["I", "2a", 0, 0, 0.95], ["I", "8c", 0.2328, 0.2328, 0.2542]], "relaxed_in": "r²SCAN+rVV10", "starting_structure": "a guess, made by putting other elements into a known structure and scaling its cell"}, "ground_state": {"method": "r²SCAN+rVV10", "program": "dft", "energy_above_hull_meV_per_atom": 33, "magnetic_order": "none"}, "notes_on_the_results": {"notes": ["By Löwdin's projections, I1's p orbital along the axis of Vzz holds 1.54 electrons, and the two across it 1.86 each on average; I2's p orbital along the axis of Vzz holds 1.58 electrons, and the two across it 1.85 each on average. These counts move charge from anions to cations, so they compare only between sites with like neighbours, and to about 0.03 electron. In our tests such counts followed large changes of a gradient, but not always those of about 10%."]}, "run_times": {"this_property": ["r²SCAN+rVV10 single point with electric field gradients (8 atoms, 5×5×5 k-mesh): 33 s on 4 vCPUs (Intel Xeon).", "r²SCAN+rVV10 single point (8 atoms, 5×5×5 k-mesh): 64 s on 4 vCPUs (Intel Xeon).", "Together these used 6.5 vCPU-minutes."]}}